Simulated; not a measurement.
{"formula": "C8H24Cl6N2Re", "space_group": "Fm-3m", "property": "relaxed structure and formation energy", "method": {"name": "r²SCAN+rVV10", "program": "dft", "known_error": "On molecular and organic crystals with hydrogen in our tests, none with a Hubbard U, it put 14 formation energies 0.1 eV per atom below their measured enthalpies, and made volumes 5% too small, on average. Its competing phases and elements may have used any of our builds. Put on one zero, their energies agreed within 0.13 meV per atom in nine of ten, but about one magnetic run in fifty ended in another state."}, "notes": ["A learned potential took the relaxation's first steps, and DFT finished it. No distortion of lower symmetry was looked for, except any that an order of spins or orbitals brings, so the crystal may be unstable against one.", "The values with spin–orbit coupling rest on a further run, with no atom moved and the spins started along c. All the others leave it out.", "The hull is built from a list of measured and predicted phases of these elements, in the same method. Most of those were relaxed by a learned potential and then loosely by DFT, which in a few left the potential's cell as it was.", "In our tests the cohesive energies of 22 transition metals missed by 0.4 eV per atom on average, and a compound carries its elements' errors in proportion.", "The formation energy leaves out zero-point energy, which matters with so much hydrogen.", "The cohesive energy is relative to free atoms, and not to free molecules.", "An organic compound can lie far above the hull and still keep, since its bonds change only over high barriers.", "The groups are judged by their atoms' distances, and leave out bonds to metals.", "The formation energy is relative to N₂ molecules, H₂ molecules, hcp Re, graphite and Cl₂ molecules.", "Our list of phases has no other structure of this formula, so none was compared.", "Without a U, the gap in r²SCAN+rVV10 of a compound with moments on an open d shell can be several times too narrow.", "With spin–orbit coupling a gap in r²SCAN+rVV10 is usually too narrow, so it needn't be nearer the real one than the gap without.", "The magnetic orders were compared without spin–orbit coupling, which is strong on Re, and can change which is lowest.", "r²SCAN+rVV10 can choose the wrong magnetic order, or give one to a crystal that really has none."], "caution": "Some of these results are doubtful; see the notes after them.", "values": {"formation_energy_eV_per_atom": -0.363, "energy_above_hull_meV_per_atom": 100, "cohesive_energy_eV_per_atom": 3.86, "band_gap_eV": 2.19, "gap_is_direct": false, "least_direct_gap_eV": 3.39, "density_g_per_cm3": 1.71, "volume_Å3_per_atom": 12.98, "magnetic_order": "ferromagnetic", "kind_of_order_is_decided_in_this_method": false, "net_moment_μB_per_formula_unit": 3.0, "formation_energy_with_spin_orbit_eV_per_atom": -0.361, "band_gap_with_spin_orbit_eV": 1.86, "covalent_groups_of_non_metals_per_formula_unit": {"C4H12N": 2}, "dimensions_of_bonding": 0, "is_polar": false, "nearest_neighbours_Å": {"H–C": 1.09, "N–C": 1.49, "Re–Cl": 2.37}, "neighbours": {"N": "4 C at 1.49 Å", "H": "1 C at 1.09 Å", "Re": "6 Cl at 2.37 Å [ReCl₆ octahedron]", "C": "3 H at 1.09 Å and 1 N at 1.49 Å", "Cl": "1 Re at 2.37 Å"}, "lowest_mixture_of_other_formulas": [{"formula": "CH4", "space_group": "I-43m", "share_of_atoms": 0.488, "formation_energy_eV_per_atom": -0.258, "structure_is_from": "the Materials Project"}, {"formula": "(NH4)2ReCl6", "space_group": "Fm-3m", "share_of_atoms": 0.415, "formation_energy_eV_per_atom": -0.813, "structure_is_from": "the Materials Project"}, {"formula": "C", "share_of_atoms": 0.098}], "energy_above_that_mixture_meV_per_atom": 100}, "measured": ["Measured at an unlisted temperature: a = 12.760 Å (Loris et al., Acta Crystallographica C, 1993; COD 2001941). The relaxed volume is 2.5% larger. In the measured cell, the relaxed fractional coordinates put every atom within 0.07 Å of its measured place.", "Measured: volume 12.67 Å³/atom (diffraction)."], "structure": {"cell": {"a": 12.864}, "sites": [["N", "8c", 0.25, 0.25, 0.25], ["H", "96k", 0.1348, 0.1348, 0.2668], ["Re", "4a", 0, 0, 0], ["C", "32f", 0.317, 0.317, 0.317], ["Cl", "24e", 0.1839, 0, 0]], "relaxed_in": "r²SCAN+rVV10", "before_relaxation": {"source": "a measured one from the Crystallography Open Database", "space_group": "Fm-3m", "cell": {"a": 12.76}, "sites": [["N", "8c", 0.25, 0.25, 0.25], ["H", "96k", 0.137, 0.137, 0.265], ["Re", "4a", 0, 0, 0], ["C", "32f", 0.314, 0.314, 0.314], ["Cl", "24e", 0.185, 0, 0]]}}, "notes_on_the_results": {"notes": ["Another state ties with parallel spins, which are shown by convention.", "In a separate calculation of its elastic constants at 0 K, a strain lowered the structure's energy, so it came out mechanically unstable. These values are for it undistorted.", "The strongest bonds, judged by their lengths, form separate C₄H₁₂N and ReCl₆ groups, and the shortest contact between those is H–Cl at 2.67 Å. Between atoms other than H it is C–Cl at 3.74 Å.", "The magnetic order is undecided, since the lowest states are too close to rank with confidence. The spins lie 9.1 Å or more apart and hardly couple, so they would be paramagnetic at all but the lowest temperatures.", "The band gap runs from the top of the valence bands at L in the majority spin to the bottom of the conduction bands at L in the other. The least direct gap within one spin lies at L."]}, "run_times": {"relaxation_and_ground_state": ["The learned potential PET-MAD, first guess at the structure, which DFT may not use (41 atoms): 16 s on 4 vCPUs (AMD EPYC).", "r²SCAN+rVV10 single point, 3 runs (41 atoms, 16 k-points): from 9 s (light settings) to 11 s (spin-polarised, light settings) on 4 vCPUs (AMD EPYC), summing to 31 s.", "r²SCAN+rVV10 single point, 4 runs (spin-polarised): from 7 s (41 atoms, 32 k-points, light settings) to 9 s (41 atoms, 4×4×4 k-mesh) on 16 vCPUs, summing to 33 s.", "r²SCAN+rVV10 relaxation, 3 runs (spin-polarised): from 9 s (41 atoms, 4×4×4 k-mesh, 2 steps) to 23 s (82 atoms, 32 k-points, 2 steps) on 16 vCPUs (AMD EPYC), summing to 47 s.", "r²SCAN+rVV10 single point with band energies, 3 runs (41 atoms, spin-polarised): from 7 s (16 k-points, bands at 11 k-points) to 16 s (4×4×4 k-mesh, bands at 31 k-points) on 16 vCPUs (AMD EPYC), summing to 35 s.", "r²SCAN+rVV10+SOC single point with band energies, 2 runs (41 atoms, 16 k-points): 20 s (bands at 11 k-points) and 22 s (with a search for the band edges over many further k-points) on 16 vCPUs (AMD EPYC).", "r²SCAN+rVV10 single point (41 atoms, 4×4×4 k-mesh, spin-polarised): 29 s on 16 vCPUs (AMD EPYC).", "r²SCAN+rVV10 relaxation, 3 runs (41 atoms, spin-polarised): from 35 s (4×4×4 k-mesh, 2 steps) to 77 s (16 k-points, 6 steps) on 16 vCPUs (AMD EPYC), summing to 2.5 min.", "Together these used 92 vCPU-minutes."]}}